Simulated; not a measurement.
{"material": "amorphous Al₀.₆Y₀.₄O₁.₅ on GaN", "family": "amorphous insulators on GaN and silicon carbide", "design": {"channel": "GaN", "host": "Al", "guest": "Y", "share": 0.4, "nitrogen": 0}, "what": "one periodic stack of amorphous Al₀.₆Y₀.₄O₁.₅ and GaN(0001), with two interfaces", "formula": "Al29Ga120Y19H18N120O81", "method": "Quenched from the melt with the learned potential PET-MAD, and partly relaxed in r²SCAN with the channel's inner planes held. The barriers use this stack's line-up, HSE06 edges for the channel, and dielectric-dependent PBE0 edges for the vibrating glass. The channel is two mirrored halves, whose backs are capped with hydrogen and face each other across a gap.", "check_against_measurements": {"summary": "Barriers for holes were compared with 18 photoemission values from three groups, mostly of simple oxides on GaN. A change of insulator within one group's values was 0.63 eV off, against 1.03 eV for predicting no change, but among the metal oxides alone it was hardly better than predicting no change. Barriers for electrons failed the same check (1.6 eV off, no better than no change), and oxynitrides, the interface's own dipole and the other properties are unchecked.", "properties": {"barrier for holes": {"bar": "missed, with an error in a change of 0.63 eV, where 0.5 was allowed and predicting no change gives 1.03", "least_change_taken_as_resolved": "0.65 eV"}}, "failed": {"barrier for electrons": "an error in a change of 1.63 eV, against a bar of 0.50 and 1.60 for predicting no change"}}, "known_limit": "Against 12 measured cases on GaN and SiC, ten of this method's conduction edges were within about 0.8 eV, as often high as low. MgO's was about 3 eV too low, and that of an oxide of Al and Ti 1.5 eV too high. So a change in the barrier for electrons between insulators was no better than predicting none.", "caveats": ["By our own rule, a cell is partly crystallised if its cations' strongest Bragg peak is over half a perfect crystal's. Glassy ones have 0.15 to 0.4 of it, and some lie between.", "The hybrid's gaps of these glasses can miss those of real films by about 2 eV either way. Silica's is 9.9 eV against a measured 8.9 (Afanas'ev and Stesmans, 2000), and MgO's barriers on GaN are 2.3 eV for holes and 0.1 for electrons, against a measured 1.2 and 2.8 (Supardan and colleagues, 2019)."], "against_photoemission": "This very pair wasn't compared. In the check's Al₂O₃ on GaN, the insulator's conduction edge over the channel's valence edge is 0.13 eV above the median of 3 series of measurements (whose values span 0.8 eV), and the barrier for holes is within 0.1 eV of the median of 2 series of measurements (whose values span 0.8 eV). In the check's Al₀.₆₄Ti₀.₃₆O₁.₆₈ on GaN, the insulator's conduction edge over the channel's valence edge is 1.55 eV above one group's measured value, and the barrier for holes is 0.66 eV above one group's measured value. This design may miss by another amount.", "quench_ps": 13.8, "partly_crystallised": false, "strongest_bragg_peak_of_the_cations": 0.166, "barriers_ev": {"electrons": 2.092, "holes": 1.388}, "r2scan_gap_at_one_k_point_ev": 2.033, "largest_force_left_ev_angstrom": 0.066, "structure_from_learned_potential": {"lattice_angstrom": [[9.567, 5.524, 0.0], [-9.567, 5.524, 0.0], [0.0, 0.0, 46.565]], "sites_fractional": [["Ga", 0.0056, 0.5025, 0.6035], ["Ga", 0.1736, 0.8319, 0.6051], ["Ga", 0.001, 0.9986, 0.6008], ["Ga", 0.1665, 0.3364, 0.6038], ["Ga", 0.3422, 0.6648, 0.6029], ["Ga", 0.3297, 0.1638, 0.6013], ["Ga", 0.5085, 0.4961, 0.6055], ["Ga", 0.6661, 0.831, 0.6025], ["Ga", 0.5022, 0.0068, 0.6043], ["Ga", 0.6771, 0.3361, 0.5987], ["Ga", 0.8417, 0.6687, 0.5995], ["Ga", 0.8353, 0.1679, 0.6011], ["N", 0.175, 0.667, 0.5896], ["N", 0.3331, 0.9988, 0.589], ["N", 0.1645, 0.1673, 0.5884], ["N", 0.3409, 0.4969, 0.5901], ["N", 0.5034, 0.838, 0.5899], ["N", 0.5019, 0.3298, 0.5889], ["N", 0.6688, 0.6664, 0.5893], ["N", 0.8332, 0.9967, 0.589], ["N", 0.6687, 0.1641, 0.5875], ["N", 0.8432, 0.5042, 0.5867], ["N", 0.0097, 0.8375, 0.5887], ["N", 0.0015, 0.3347, 0.5884], ["Ga", 0.1676, 0.6668, 0.5476], ["Ga", 0.3329, 0.9991, 0.5473], ["Ga", 0.1666, 0.1675, 0.5466], ["Ga", 0.3345, 0.4993, 0.5477], ["Ga", 0.5002, 0.8344, 0.5474], ["Ga", 0.4997, 0.3334, 0.5469], ["Ga", 0.666, 0.6661, 0.547], ["Ga", 0.8333, 0.9996, 0.5466], ["Ga", 0.666, 0.1651, 0.5462], ["Ga", 0.8354, 0.5004, 0.5457], ["Ga", 0.0024, 0.8343, 0.5467], ["Ga", 0.0004, 0.3342, 0.5469], ["N", 0.0, 0.5, 0.533], ["N", 0.1667, 0.8333, 0.533], ["N", 0.0, 0.0, 0.533], ["N", 0.1667, 0.3333, 0.533], ["N", 0.3333, 0.6667, 0.533], ["N", 0.3333, 0.1667, 0.533], ["N", 0.5, 0.5, 0.533], ["N", 0.6667, 0.8333, 0.533], ["N", 0.5, 0.0, 0.533], ["N", 0.6667, 0.3333, 0.533], ["N", 0.8333, 0.6667, 0.533], ["N", 0.8333, 0.1667, 0.533], ["Ga", 0.0, 0.5, 0.491], ["Ga", 0.1667, 0.8333, 0.491], ["Ga", 0.0, 0.0, 0.491], ["Ga", 0.1667, 0.3333, 0.491], ["Ga", 0.3333, 0.6667, 0.491], ["Ga", 0.3333, 0.1667, 0.491], ["Ga", 0.5, 0.5, 0.491], ["Ga", 0.6667, 0.8333, 0.491], ["Ga", 0.5, 0.0, 0.491], ["Ga", 0.6667, 0.3333, 0.491], ["Ga", 0.8333, 0.6667, 0.491], ["Ga", 0.8333, 0.1667, 0.491], ["N", 0.1667, 0.6667, 0.4772], ["N", 0.3333, 1.0, 0.4772], ["N", 0.1667, 0.1667, 0.4772], ["N", 0.3333, 0.5, 0.4772], ["N", 0.5, 0.8333, 0.4772], ["N", 0.5, 0.3333, 0.4772], ["N", 0.6667, 0.6667, 0.4772], ["N", 0.8333, 1.0, 0.4772], ["N", 0.6667, 0.1667, 0.4772], ["N", 0.8333, 0.5, 0.4772], ["N", 0.0, 0.8333, 0.4772], ["N", 1.0, 0.3333, 0.4772], ["Ga", 0.1667, 0.6667, 0.4352], ["Ga", 0.3333, 1.0, 0.4352], ["Ga", 0.1667, 0.1667, 0.4352], ["Ga", 0.3333, 0.5, 0.4352], ["Ga", 0.5, 0.8333, 0.4352], ["Ga", 0.5, 0.3333, 0.4352], ["Ga", 0.6667, 0.6667, 0.4352], ["Ga", 0.8333, 1.0, 0.4352], ["Ga", 0.6667, 0.1667, 0.4352], ["Ga", 0.8333, 0.5, 0.4352], ["Ga", 0.0, 0.8333, 0.4352], ["Ga", 1.0, 0.3333, 0.4352], ["N", 0.0, 0.5, 0.4215], ["N", 0.1667, 0.8333, 0.4215], ["N", 0.0, 0.0, 0.4215], ["N", 0.1667, 0.3333, 0.4215], ["N", 0.3333, 0.6667, 0.4215], ["N", 0.3333, 0.1667, 0.4215], ["N", 0.5, 0.5, 0.4215], ["N", 0.6667, 0.8333, 0.4215], ["N", 0.5, 0.0, 0.4215], ["N", 0.6667, 0.3333, 0.4215], ["N", 0.8333, 0.6667, 0.4215], ["N", 0.8333, 0.1667, 0.4215], ["Ga", 0.0, 0.5, 0.3794], ["Ga", 0.1667, 0.8333, 0.3794], ["Ga", 0.0, 0.0, 0.3794], ["Ga", 0.1667, 0.3333, 0.3794], ["Ga", 0.3333, 0.6667, 0.3794], ["Ga", 0.3333, 0.1667, 0.3794], ["Ga", 0.5, 0.5, 0.3794], ["Ga", 0.6667, 0.8333, 0.3794], ["Ga", 0.5, 0.0, 0.3794], ["Ga", 0.6667, 0.3333, 0.3794], ["Ga", 0.8333, 0.6667, 0.3794], ["Ga", 0.8333, 0.1667, 0.3794], ["N", 0.1667, 0.6667, 0.3657], ["N", 0.3333, 1.0, 0.3657], ["N", 0.1667, 0.1667, 0.3657], ["N", 0.3333, 0.5, 0.3657], ["N", 0.5, 0.8333, 0.3657], ["N", 0.5, 0.3333, 0.3657], ["N", 0.6667, 0.6667, 0.3657], ["N", 0.8333, 1.0, 0.3657], ["N", 0.6667, 0.1667, 0.3657], ["N", 0.8333, 0.5, 0.3657], ["N", 0.0, 0.8333, 0.3657], ["N", 1.0, 0.3333, 0.3657], ["H", 0.3333, 1.0, 0.3438], ["H", 0.1667, 0.1667, 0.3438], ["H", 0.3333, 0.5, 0.3438], ["H", 0.5, 0.8333, 0.3438], ["H", 0.6667, 0.6667, 0.3438], ["H", 0.6667, 0.1667, 0.3438], ["H", 0.8333, 0.5, 0.3438], ["H", 0.0, 0.8333, 0.3438], ["H", 1.0, 0.3333, 0.3438], ["Ga", 0.998, 0.5, 0.0004], ["Ga", 0.1564, 0.8327, 0.0026], ["Ga", 0.0012, 0.0043, 0.9988], ["Ga", 0.1629, 0.3319, 0.0017], ["Ga", 0.3347, 0.6686, 0.0028], ["Ga", 0.3329, 0.1711, 0.9985], ["Ga", 0.5001, 0.4983, 0.9997], ["Ga", 0.6626, 0.8365, 0.002], ["Ga", 0.4975, 0.0027, 0.0018], ["Ga", 0.6617, 0.3344, 0.0008], ["Ga", 0.8287, 0.6716, 0.9989], ["Ga", 0.8273, 0.1718, 0.9992], ["N", 0.163, 0.6666, 0.0146], ["N", 0.3271, 0.001, 0.0128], ["N", 0.166, 0.1665, 0.014], ["N", 0.3332, 0.4989, 0.0134], ["N", 0.4976, 0.8371, 0.0158], ["N", 0.4965, 0.3336, 0.0147], ["N", 0.6631, 0.6671, 0.0142], ["N", 0.8338, 0.0063, 0.012], ["N", 0.6647, 0.1699, 0.015], ["N", 0.8322, 0.5047, 0.0119], ["N", 0.9915, 0.8355, 0.0146], ["N", 0.9953, 0.3344, 0.0143], ["Ga", 0.1659, 0.6663, 0.0563], ["Ga", 0.3329, 0.001, 0.0555], ["Ga", 0.1669, 0.166, 0.0556], ["Ga", 0.3341, 0.4994, 0.0558], ["Ga", 0.4999, 0.8341, 0.0568], ["Ga", 0.4992, 0.3331, 0.056], ["Ga", 0.6663, 0.6662, 0.0558], ["Ga", 0.8344, 0.0016, 0.0551], ["Ga", 0.6673, 0.1673, 0.0562], ["Ga", 0.8334, 0.5011, 0.0552], ["Ga", 0.9981, 0.8337, 0.0561], ["Ga", 0.999, 0.3333, 0.056], ["N", 0.0, 0.5, 0.0695], ["N", 0.1667, 0.8333, 0.0695], ["N", 0.0, 0.0, 0.0695], ["N", 0.1667, 0.3333, 0.0695], ["N", 0.3333, 0.6667, 0.0695], ["N", 0.3333, 0.1667, 0.0695], ["N", 0.5, 0.5, 0.0695], ["N", 0.6667, 0.8333, 0.0695], ["N", 0.5, 0.0, 0.0695], ["N", 0.6667, 0.3333, 0.0695], ["N", 0.8333, 0.6667, 0.0695], ["N", 0.8333, 0.1667, 0.0695], ["Ga", 0.0, 0.5, 0.1115], ["Ga", 0.1667, 0.8333, 0.1115], ["Ga", 0.0, 0.0, 0.1115], ["Ga", 0.1667, 0.3333, 0.1115], ["Ga", 0.3333, 0.6667, 0.1115], ["Ga", 0.3333, 0.1667, 0.1115], ["Ga", 0.5, 0.5, 0.1115], ["Ga", 0.6667, 0.8333, 0.1115], ["Ga", 0.5, 0.0, 0.1115], ["Ga", 0.6667, 0.3333, 0.1115], ["Ga", 0.8333, 0.6667, 0.1115], ["Ga", 0.8333, 0.1667, 0.1115], ["N", 0.1667, 0.6667, 0.1253], ["N", 0.3333, 1.0, 0.1253], ["N", 0.1667, 0.1667, 0.1253], ["N", 0.3333, 0.5, 0.1253], ["N", 0.5, 0.8333, 0.1253], ["N", 0.5, 0.3333, 0.1253], ["N", 0.6667, 0.6667, 0.1253], ["N", 0.8333, 1.0, 0.1253], ["N", 0.6667, 0.1667, 0.1253], ["N", 0.8333, 0.5, 0.1253], ["N", 0.0, 0.8333, 0.1253], ["N", 1.0, 0.3333, 0.1253], ["Ga", 0.1667, 0.6667, 0.1673], ["Ga", 0.3333, 1.0, 0.1673], ["Ga", 0.1667, 0.1667, 0.1673], ["Ga", 0.3333, 0.5, 0.1673], ["Ga", 0.5, 0.8333, 0.1673], ["Ga", 0.5, 0.3333, 0.1673], ["Ga", 0.6667, 0.6667, 0.1673], ["Ga", 0.8333, 1.0, 0.1673], ["Ga", 0.6667, 0.1667, 0.1673], ["Ga", 0.8333, 0.5, 0.1673], ["Ga", 0.0, 0.8333, 0.1673], ["Ga", 1.0, 0.3333, 0.1673], ["N", 0.0, 0.5, 0.1811], ["N", 0.1667, 0.8333, 0.1811], ["N", 0.0, 0.0, 0.1811], ["N", 0.1667, 0.3333, 0.1811], ["N", 0.3333, 0.6667, 0.1811], ["N", 0.3333, 0.1667, 0.1811], ["N", 0.5, 0.5, 0.1811], ["N", 0.6667, 0.8333, 0.1811], ["N", 0.5, 0.0, 0.1811], ["N", 0.6667, 0.3333, 0.1811], ["N", 0.8333, 0.6667, 0.1811], ["N", 0.8333, 0.1667, 0.1811], ["Ga", 0.0, 0.5, 0.2231], ["Ga", 0.1667, 0.8333, 0.2231], ["Ga", 0.0, 0.0, 0.2231], ["Ga", 0.1667, 0.3333, 0.2231], ["Ga", 0.3333, 0.6667, 0.2231], ["Ga", 0.3333, 0.1667, 0.2231], ["Ga", 0.5, 0.5, 0.2231], ["Ga", 0.6667, 0.8333, 0.2231], ["Ga", 0.5, 0.0, 0.2231], ["Ga", 0.6667, 0.3333, 0.2231], ["Ga", 0.8333, 0.6667, 0.2231], ["Ga", 0.8333, 0.1667, 0.2231], ["N", 0.1667, 0.6667, 0.2368], ["N", 0.3333, 1.0, 0.2368], ["N", 0.1667, 0.1667, 0.2368], ["N", 0.3333, 0.5, 0.2368], ["N", 0.5, 0.8333, 0.2368], ["N", 0.5, 0.3333, 0.2368], ["N", 0.6667, 0.6667, 0.2368], ["N", 0.8333, 1.0, 0.2368], ["N", 0.6667, 0.1667, 0.2368], ["N", 0.8333, 0.5, 0.2368], ["N", 0.0, 0.8333, 0.2368], ["N", 1.0, 0.3333, 0.2368], ["H", 0.3333, 1.0, 0.2588], ["H", 0.1667, 0.1667, 0.2588], ["H", 0.3333, 0.5, 0.2588], ["H", 0.5, 0.8333, 0.2588], ["H", 0.6667, 0.6667, 0.2588], ["H", 0.6667, 0.1667, 0.2588], ["H", 0.8333, 0.5, 0.2588], ["H", 0.0, 0.8333, 0.2588], ["H", 1.0, 0.3333, 0.2588], ["O", 0.3789, 0.7808, 0.7778], ["O", 0.5456, 0.0581, 0.8018], ["O", 0.6503, 0.1528, 0.6892], ["O", 0.6313, 0.8109, 0.9637], ["Al", 0.1069, 0.9273, 0.878], ["O", 0.865, 0.6756, 0.6382], ["O", 0.1737, 0.6987, 0.8221], ["O", 0.8647, 0.9983, 0.8049], ["O", 0.8999, 0.6053, 0.7419], ["O", 0.6231, 0.0621, 0.9125], ["O", 0.0454, 0.9341, 0.8413], ["Y", 0.3973, 0.9947, 0.7628], ["Al", 0.2287, 0.3595, 0.8178], ["O", 0.3789, 0.3602, 0.9104], ["Al", 0.7819, 0.5544, 0.7135], ["O", 0.3717, 0.0561, 0.6926], ["Al", 0.6422, 0.1743, 0.9439], ["Y", 0.4468, 0.7337, 0.7335], ["O", 0.5073, 0.6359, 0.6961], ["Al", 0.4973, 0.3359, 0.9397], ["O", 0.5668, 0.9608, 0.7423], ["Al", 0.7264, 0.5585, 0.6593], ["O", 0.1183, 0.2626, 0.7898], ["O", 0.2137, 0.8594, 0.8678], ["Al", 0.9872, 0.8289, 0.9442], ["O", 0.9798, 0.3902, 0.8365], ["O", 0.844, 0.0022, 0.8656], ["O", 0.0455, 0.6715, 0.6963], ["O", 0.2536, 0.7772, 0.9233], ["O", 0.6334, 0.5237, 0.7358], ["O", 0.8838, 0.5538, 0.8488], ["O", 0.1951, 0.3278, 0.8557], ["O", 0.7879, 0.6812, 0.689], ["O", 0.5551, 0.8351, 0.8293], ["O", 0.8164, 0.7066, 0.958], ["O", 0.0452, 0.2959, 0.9122], ["O", 0.6737, 0.8432, 0.6449], ["Al", 0.6454, 0.6765, 0.9467], ["Y", 0.3244, 0.5139, 0.8888], ["Y", 0.4881, 0.8471, 0.9338], ["O", 0.4828, 0.5686, 0.8592], ["Y", 0.767, 0.14, 0.726], ["O", 0.4217, 0.781, 0.8837], ["O", 0.5581, 0.2316, 0.7615], ["Al", 0.5988, 0.1672, 0.887], ["O", 0.995, 0.9023, 0.7197], ["O", 0.149, 0.5753, 0.8778], ["O", 0.4558, 0.8358, 0.6863], ["Al", 0.2501, 0.7512, 0.8876], ["Y", 0.3927, 0.9228, 0.8341], ["O", 0.1499, 0.3165, 0.6427], ["O", 0.122, 0.301, 0.9636], ["O", 0.5374, 0.5018, 0.9595], ["O", 0.4948, 0.0459, 0.6421], ["Y", 0.6516, 0.9468, 0.7878], ["Al", 0.6694, 0.2245, 0.7876], ["Al", 0.9985, 0.0961, 0.7799], ["Al", 0.0827, 0.6486, 0.7338], ["Al", 0.9972, 0.3296, 0.9462], ["Al", 0.2252, 0.6404, 0.7918], ["Al", 0.49, 0.0047, 0.6788], ["O", 0.0311, 0.499, 0.9586], ["O", 0.0017, 0.8417, 0.9075], ["O", 0.1819, 0.8267, 0.7468], ["Al", 0.1215, 0.9431, 0.746], ["O", 0.3655, 0.4604, 0.7438], ["O", 0.3051, 0.1711, 0.6411], ["O", 0.8217, 0.2156, 0.9588], ["Al", 0.5157, 0.7365, 0.6658], ["O", 0.8295, 0.1491, 0.6407], ["O", 0.5757, 0.6994, 0.9146], ["O", 0.3736, 0.6591, 0.642], ["O", 0.7643, 0.2556, 0.8705], ["Al", 0.0603, 0.5703, 0.8458], ["Al", 0.9871, 0.0515, 0.7113], ["Al", 0.8115, 0.3696, 0.8416], ["O", 0.6623, 0.5547, 0.7983], ["O", 0.7057, 0.3479, 0.8136], ["Al", 0.8003, 0.6182, 0.8251], ["O", 0.3441, 0.2079, 0.9593], ["Y", 0.4862, 0.3696, 0.7728], ["O", 0.9528, 0.3351, 0.7108], ["O", 0.3218, 0.6829, 0.9642], ["O", 0.1722, 0.8143, 0.6446], ["O", 0.5583, 0.4895, 0.644], ["Y", 0.5189, 0.2597, 0.6617], ["O", 0.7881, 0.1809, 0.773], ["O", 0.1975, 0.1039, 0.8877], ["O", 0.7275, 0.4329, 0.6856], ["O", 0.7573, 0.7426, 0.8409], ["O", 0.9748, 0.127, 0.7433], ["O", 0.0416, 0.9578, 0.7776], ["Y", 0.8559, 0.3314, 0.6677], ["Y", 0.1721, 0.181, 0.9306], ["Y", 0.1244, 0.3937, 0.7427], ["O", 0.6328, 0.3144, 0.9621], ["Y", 0.6283, 0.7997, 0.8721], ["O", 0.2694, 0.9667, 0.8032], ["Al", 0.8264, 0.003, 0.6552], ["O", 0.2227, 0.6078, 0.7181], ["O", 0.0306, 0.9936, 0.9595], ["Al", 0.1667, 0.6742, 0.952], ["Y", 0.7989, 0.7088, 0.7648], ["O", 0.5213, 0.0203, 0.9631], ["O", 0.9918, 0.0092, 0.6439], ["O", 0.6218, 0.7506, 0.769], ["O", 0.0256, 0.4985, 0.6427], ["Al", 0.1576, 0.1744, 0.6538], ["Al", 0.3089, 0.1575, 0.7076], ["Y", 0.5122, 0.6266, 0.8136], ["Y", 0.1975, 0.6514, 0.6694], ["O", 0.1488, 0.1399, 0.6918], ["Al", 0.0909, 0.8798, 0.808], ["O", 0.0926, 0.7744, 0.9647], ["O", 0.8407, 0.0225, 0.6925], ["Y", 0.3763, 0.2619, 0.8653], ["O", 0.2848, 0.5322, 0.8073], ["O", 0.4691, 0.1209, 0.8609], ["O", 0.43, 0.328, 0.6987], ["O", 0.7108, 0.3546, 0.6369], ["O", 0.936, 0.7215, 0.8016], ["O", 0.2725, 0.1099, 0.7437], ["Al", 0.8816, 0.9243, 0.8371], ["O", 0.3849, 0.3493, 0.8155], ["Al", 0.4828, 0.4893, 0.7147], ["Y", 0.0083, 0.8143, 0.6724], ["Y", 0.9624, 0.2326, 0.8695], ["O", 0.0971, 0.5486, 0.7657], ["O", 0.5639, 0.2614, 0.9132]]}, "structure_after_r2scan": {"lattice_angstrom": [[9.567, 5.524, 0.0], [-9.567, 5.524, 0.0], [0.0, 0.0, 46.565]], "sites_fractional": [["Ga", 0.0054, 0.5017, 0.6036], ["Ga", 0.1725, 0.831, 0.6052], ["Ga", 0.0002, 0.9978, 0.6007], ["Ga", 0.1666, 0.3351, 0.6039], ["Ga", 0.3413, 0.6639, 0.6027], ["Ga", 0.3291, 0.1626, 0.6012], ["Ga", 0.5078, 0.495, 0.6055], ["Ga", 0.6652, 0.83, 0.6023], ["Ga", 0.5016, 0.0058, 0.604], ["Ga", 0.6772, 0.337, 0.599], ["Ga", 0.8413, 0.6682, 0.5993], ["Ga", 0.8355, 0.1672, 0.601], ["N", 0.1743, 0.6664, 0.5896], ["N", 0.3327, 0.9978, 0.5889], ["N", 0.1641, 0.1663, 0.5883], ["N", 0.3403, 0.4958, 0.5899], ["N", 0.5031, 0.8375, 0.5897], ["N", 0.5016, 0.3289, 0.5889], ["N", 0.6682, 0.6657, 0.5892], ["N", 0.8325, 0.9958, 0.5888], ["N", 0.669, 0.1652, 0.5878], ["N", 0.8435, 0.5037, 0.5865], ["N", 0.0092, 0.8372, 0.5885], ["N", 0.002, 0.3341, 0.5885], ["Ga", 0.1674, 0.6667, 0.5476], ["Ga", 0.3328, 0.999, 0.5473], ["Ga", 0.1664, 0.1674, 0.5467], ["Ga", 0.3344, 0.4989, 0.5477], ["Ga", 0.5001, 0.8344, 0.5474], ["Ga", 0.4997, 0.3332, 0.547], ["Ga", 0.6658, 0.666, 0.5471], ["Ga", 0.8329, 0.9993, 0.5466], ["Ga", 0.6663, 0.1656, 0.5464], ["Ga", 0.8356, 0.5004, 0.5458], ["Ga", 0.0026, 0.8344, 0.5467], ["Ga", 0.0008, 0.3343, 0.547], ["N", 0.0, 0.5, 0.533], ["N", 0.1667, 0.8333, 0.533], ["N", 0.0, 0.0, 0.533], ["N", 0.1667, 0.3333, 0.533], ["N", 0.3333, 0.6667, 0.533], ["N", 0.3333, 0.1667, 0.533], ["N", 0.5, 0.5, 0.533], ["N", 0.6667, 0.8333, 0.533], ["N", 0.5, 0.0, 0.533], ["N", 0.6667, 0.3333, 0.533], ["N", 0.8333, 0.6667, 0.533], ["N", 0.8333, 0.1667, 0.533], ["Ga", 0.0, 0.5, 0.491], ["Ga", 0.1667, 0.8333, 0.491], ["Ga", 0.0, 0.0, 0.491], ["Ga", 0.1667, 0.3333, 0.491], ["Ga", 0.3333, 0.6667, 0.491], ["Ga", 0.3333, 0.1667, 0.491], ["Ga", 0.5, 0.5, 0.491], ["Ga", 0.6667, 0.8333, 0.491], ["Ga", 0.5, 0.0, 0.491], ["Ga", 0.6667, 0.3333, 0.491], ["Ga", 0.8333, 0.6667, 0.491], ["Ga", 0.8333, 0.1667, 0.491], ["N", 0.1667, 0.6667, 0.4772], ["N", 0.3333, 1.0, 0.4772], ["N", 0.1667, 0.1667, 0.4772], ["N", 0.3333, 0.5, 0.4772], ["N", 0.5, 0.8333, 0.4772], ["N", 0.5, 0.3333, 0.4772], ["N", 0.6667, 0.6667, 0.4772], ["N", 0.8333, 1.0, 0.4772], ["N", 0.6667, 0.1667, 0.4772], ["N", 0.8333, 0.5, 0.4772], ["N", 0.0, 0.8333, 0.4772], ["N", 1.0, 0.3333, 0.4772], ["Ga", 0.1667, 0.6667, 0.4352], ["Ga", 0.3333, 1.0, 0.4352], ["Ga", 0.1667, 0.1667, 0.4352], ["Ga", 0.3333, 0.5, 0.4352], ["Ga", 0.5, 0.8333, 0.4352], ["Ga", 0.5, 0.3333, 0.4352], ["Ga", 0.6667, 0.6667, 0.4352], ["Ga", 0.8333, 1.0, 0.4352], ["Ga", 0.6667, 0.1667, 0.4352], ["Ga", 0.8333, 0.5, 0.4352], ["Ga", 0.0, 0.8333, 0.4352], ["Ga", 1.0, 0.3333, 0.4352], ["N", 0.0, 0.5, 0.4215], ["N", 0.1667, 0.8333, 0.4215], ["N", 0.0, 0.0, 0.4215], ["N", 0.1667, 0.3333, 0.4215], ["N", 0.3333, 0.6667, 0.4215], ["N", 0.3333, 0.1667, 0.4215], ["N", 0.5, 0.5, 0.4215], ["N", 0.6667, 0.8333, 0.4215], ["N", 0.5, 0.0, 0.4215], ["N", 0.6667, 0.3333, 0.4215], ["N", 0.8333, 0.6667, 0.4215], ["N", 0.8333, 0.1667, 0.4215], ["Ga", 0.0, 0.5, 0.3794], ["Ga", 0.1667, 0.8333, 0.3794], ["Ga", 0.0, 0.0, 0.3794], ["Ga", 0.1667, 0.3333, 0.3794], ["Ga", 0.3333, 0.6667, 0.3794], ["Ga", 0.3333, 0.1667, 0.3794], ["Ga", 0.5, 0.5, 0.3794], ["Ga", 0.6667, 0.8333, 0.3794], ["Ga", 0.5, 0.0, 0.3794], ["Ga", 0.6667, 0.3333, 0.3794], ["Ga", 0.8333, 0.6667, 0.3794], ["Ga", 0.8333, 0.1667, 0.3794], ["N", 0.1667, 0.6667, 0.3657], ["N", 0.3333, 1.0, 0.3657], ["N", 0.1667, 0.1667, 0.3657], ["N", 0.3333, 0.5, 0.3657], ["N", 0.5, 0.8333, 0.3657], ["N", 0.5, 0.3333, 0.3657], ["N", 0.6667, 0.6667, 0.3657], ["N", 0.8333, 1.0, 0.3657], ["N", 0.6667, 0.1667, 0.3657], ["N", 0.8333, 0.5, 0.3657], ["N", 0.0, 0.8333, 0.3657], ["N", 1.0, 0.3333, 0.3657], ["H", 0.3333, 1.0, 0.3438], ["H", 0.1667, 0.1667, 0.3438], ["H", 0.3333, 0.5, 0.3438], ["H", 0.5, 0.8333, 0.3438], ["H", 0.6667, 0.6667, 0.3438], ["H", 0.6667, 0.1667, 0.3438], ["H", 0.8333, 0.5, 0.3438], ["H", 0.0, 0.8333, 0.3438], ["H", 1.0, 0.3333, 0.3438], ["Ga", 0.9977, 0.4994, 0.0001], ["Ga", 0.1561, 0.8319, 0.0025], ["Ga", 0.0013, 0.0037, 0.999], ["Ga", 0.1633, 0.3314, 0.0012], ["Ga", 0.3344, 0.6679, 0.0024], ["Ga", 0.3321, 0.1709, 0.9971], ["Ga", 0.5007, 0.4985, 0.9991], ["Ga", 0.6616, 0.8352, 0.0021], ["Ga", 0.4967, 0.999, 0.0031], ["Ga", 0.6593, 0.3325, 0.9983], ["Ga", 0.8291, 0.6717, 0.9986], ["Ga", 0.8294, 0.1708, 0.0005], ["N", 0.1624, 0.6657, 0.0145], ["N", 0.3268, 0.001, 0.0126], ["N", 0.1669, 0.1666, 0.0139], ["N", 0.3337, 0.4984, 0.0131], ["N", 0.4966, 0.8338, 0.0164], ["N", 0.497, 0.3329, 0.0136], ["N", 0.6636, 0.6661, 0.0141], ["N", 0.8335, 0.0047, 0.0125], ["N", 0.665, 0.171, 0.0146], ["N", 0.8299, 0.5022, 0.0109], ["N", 0.9916, 0.8344, 0.0148], ["N", 0.9966, 0.335, 0.0145], ["Ga", 0.1659, 0.6662, 0.0562], ["Ga", 0.3323, 0.0012, 0.0554], ["Ga", 0.1672, 0.1661, 0.0554], ["Ga", 0.3341, 0.4994, 0.0555], ["Ga", 0.4998, 0.8334, 0.0571], ["Ga", 0.4994, 0.333, 0.0553], ["Ga", 0.6663, 0.6659, 0.0557], ["Ga", 0.8342, 0.0011, 0.0553], ["Ga", 0.6672, 0.1682, 0.056], ["Ga", 0.8324, 0.5003, 0.0547], ["Ga", 0.9979, 0.8334, 0.0561], ["Ga", 0.9995, 0.3336, 0.0561], ["N", 0.0, 0.5, 0.0695], ["N", 0.1667, 0.8333, 0.0695], ["N", 0.0, 0.0, 0.0695], ["N", 0.1667, 0.3333, 0.0695], ["N", 0.3333, 0.6667, 0.0695], ["N", 0.3333, 0.1667, 0.0695], ["N", 0.5, 0.5, 0.0695], ["N", 0.6667, 0.8333, 0.0695], ["N", 0.5, 0.0, 0.0695], ["N", 0.6667, 0.3333, 0.0695], ["N", 0.8333, 0.6667, 0.0695], ["N", 0.8333, 0.1667, 0.0695], ["Ga", 0.0, 0.5, 0.1115], ["Ga", 0.1667, 0.8333, 0.1115], ["Ga", 0.0, 0.0, 0.1115], ["Ga", 0.1667, 0.3333, 0.1115], ["Ga", 0.3333, 0.6667, 0.1115], ["Ga", 0.3333, 0.1667, 0.1115], ["Ga", 0.5, 0.5, 0.1115], ["Ga", 0.6667, 0.8333, 0.1115], ["Ga", 0.5, 0.0, 0.1115], ["Ga", 0.6667, 0.3333, 0.1115], ["Ga", 0.8333, 0.6667, 0.1115], ["Ga", 0.8333, 0.1667, 0.1115], ["N", 0.1667, 0.6667, 0.1253], ["N", 0.3333, 1.0, 0.1253], ["N", 0.1667, 0.1667, 0.1253], ["N", 0.3333, 0.5, 0.1253], ["N", 0.5, 0.8333, 0.1253], ["N", 0.5, 0.3333, 0.1253], ["N", 0.6667, 0.6667, 0.1253], ["N", 0.8333, 1.0, 0.1253], ["N", 0.6667, 0.1667, 0.1253], ["N", 0.8333, 0.5, 0.1253], ["N", 0.0, 0.8333, 0.1253], ["N", 1.0, 0.3333, 0.1253], ["Ga", 0.1667, 0.6667, 0.1673], ["Ga", 0.3333, 1.0, 0.1673], ["Ga", 0.1667, 0.1667, 0.1673], ["Ga", 0.3333, 0.5, 0.1673], ["Ga", 0.5, 0.8333, 0.1673], ["Ga", 0.5, 0.3333, 0.1673], ["Ga", 0.6667, 0.6667, 0.1673], ["Ga", 0.8333, 1.0, 0.1673], ["Ga", 0.6667, 0.1667, 0.1673], ["Ga", 0.8333, 0.5, 0.1673], ["Ga", 0.0, 0.8333, 0.1673], ["Ga", 1.0, 0.3333, 0.1673], ["N", 0.0, 0.5, 0.1811], ["N", 0.1667, 0.8333, 0.1811], ["N", 0.0, 0.0, 0.1811], ["N", 0.1667, 0.3333, 0.1811], ["N", 0.3333, 0.6667, 0.1811], ["N", 0.3333, 0.1667, 0.1811], ["N", 0.5, 0.5, 0.1811], ["N", 0.6667, 0.8333, 0.1811], ["N", 0.5, 0.0, 0.1811], ["N", 0.6667, 0.3333, 0.1811], ["N", 0.8333, 0.6667, 0.1811], ["N", 0.8333, 0.1667, 0.1811], ["Ga", 0.0, 0.5, 0.2231], ["Ga", 0.1667, 0.8333, 0.2231], ["Ga", 0.0, 0.0, 0.2231], ["Ga", 0.1667, 0.3333, 0.2231], ["Ga", 0.3333, 0.6667, 0.2231], ["Ga", 0.3333, 0.1667, 0.2231], ["Ga", 0.5, 0.5, 0.2231], ["Ga", 0.6667, 0.8333, 0.2231], ["Ga", 0.5, 0.0, 0.2231], ["Ga", 0.6667, 0.3333, 0.2231], ["Ga", 0.8333, 0.6667, 0.2231], ["Ga", 0.8333, 0.1667, 0.2231], ["N", 0.1667, 0.6667, 0.2368], ["N", 0.3333, 1.0, 0.2368], ["N", 0.1667, 0.1667, 0.2368], ["N", 0.3333, 0.5, 0.2368], ["N", 0.5, 0.8333, 0.2368], ["N", 0.5, 0.3333, 0.2368], ["N", 0.6667, 0.6667, 0.2368], ["N", 0.8333, 1.0, 0.2368], ["N", 0.6667, 0.1667, 0.2368], ["N", 0.8333, 0.5, 0.2368], ["N", 0.0, 0.8333, 0.2368], ["N", 1.0, 0.3333, 0.2368], ["H", 0.3333, 1.0, 0.2588], ["H", 0.1667, 0.1667, 0.2588], ["H", 0.3333, 0.5, 0.2588], ["H", 0.5, 0.8333, 0.2588], ["H", 0.6667, 0.6667, 0.2588], ["H", 0.6667, 0.1667, 0.2588], ["H", 0.8333, 0.5, 0.2588], ["H", 0.0, 0.8333, 0.2588], ["H", 1.0, 0.3333, 0.2588], ["O", 0.3733, 0.7771, 0.7769], ["O", 0.5409, 0.0537, 0.8013], ["O", 0.6521, 0.1464, 0.6884], ["O", 0.6289, 0.8081, 0.9641], ["Al", 0.1095, 0.9345, 0.8774], ["O", 0.8637, 0.6705, 0.6377], ["O", 0.1712, 0.6946, 0.8225], ["O", 0.8582, 0.994, 0.8048], ["O", 0.8933, 0.5976, 0.7413], ["O", 0.6066, 0.0793, 0.914], ["O", 0.0394, 0.9312, 0.8413], ["Y", 0.3927, 0.9892, 0.7623], ["Al", 0.2236, 0.3567, 0.8173], ["O", 0.3563, 0.3671, 0.9125], ["Al", 0.7733, 0.5455, 0.7133], ["O", 0.3738, 0.0529, 0.6928], ["Al", 0.6489, 0.161, 0.9477], ["Y", 0.4431, 0.7288, 0.7334], ["O", 0.5001, 0.6286, 0.6955], ["Al", 0.486, 0.341, 0.9368], ["O", 0.5628, 0.9562, 0.7418], ["Al", 0.7258, 0.5428, 0.6578], ["O", 0.1122, 0.2597, 0.7896], ["O", 0.2135, 0.863, 0.8679], ["Al", 0.9882, 0.8315, 0.9442], ["O", 0.9732, 0.3877, 0.8365], ["O", 0.8347, 0.9965, 0.8652], ["O", 0.044, 0.6692, 0.696], ["O", 0.2521, 0.7788, 0.9233], ["O", 0.6257, 0.5173, 0.7351], ["O", 0.8784, 0.5523, 0.8482], ["O", 0.1853, 0.3286, 0.855], ["O", 0.7821, 0.6681, 0.6877], ["O", 0.5453, 0.8262, 0.8289], ["O", 0.8179, 0.7073, 0.958], ["O", 0.0351, 0.2904, 0.9118], ["O", 0.6713, 0.8419, 0.6445], ["Al", 0.648, 0.6786, 0.9463], ["Y", 0.3048, 0.5061, 0.8869], ["Y", 0.4848, 0.8415, 0.9329], ["O", 0.4745, 0.5581, 0.8595], ["Y", 0.7643, 0.1366, 0.7263], ["O", 0.4162, 0.7753, 0.8841], ["O", 0.5545, 0.2266, 0.7608], ["Al", 0.5927, 0.1854, 0.8873], ["O", 0.9844, 0.893, 0.7208], ["O", 0.1393, 0.5762, 0.8782], ["O", 0.4539, 0.831, 0.6856], ["Al", 0.2464, 0.7521, 0.8875], ["Y", 0.391, 0.9256, 0.8341], ["O", 0.1499, 0.3112, 0.6427], ["O", 0.1211, 0.3008, 0.9634], ["O", 0.5402, 0.5027, 0.959], ["O", 0.495, 0.0447, 0.6419], ["Y", 0.6442, 0.9398, 0.7875], ["Al", 0.6651, 0.22, 0.7873], ["Al", 0.9925, 0.0927, 0.78], ["Al", 0.078, 0.6444, 0.7338], ["Al", 0.9972, 0.3289, 0.946], ["Al", 0.2209, 0.6383, 0.7918], ["Al", 0.4908, 0.0006, 0.6785], ["O", 0.0293, 0.4978, 0.9584], ["O", 0.0074, 0.8541, 0.9079], ["O", 0.1755, 0.8226, 0.7466], ["Al", 0.1155, 0.9388, 0.7464], ["O", 0.3575, 0.451, 0.7431], ["O", 0.3032, 0.166, 0.6408], ["O", 0.825, 0.2104, 0.9601], ["Al", 0.5136, 0.7308, 0.6654], ["O", 0.8289, 0.1479, 0.6404], ["O", 0.5844, 0.7087, 0.9147], ["O", 0.3717, 0.6574, 0.6415], ["O", 0.7596, 0.2584, 0.8713], ["Al", 0.0535, 0.5679, 0.8456], ["Al", 0.9822, 0.0445, 0.7116], ["Al", 0.8054, 0.3676, 0.8415], ["O", 0.6588, 0.5503, 0.7973], ["O", 0.7006, 0.3433, 0.8132], ["Al", 0.7972, 0.6155, 0.8238], ["O", 0.3414, 0.2066, 0.958], ["Y", 0.4812, 0.3637, 0.7723], ["O", 0.9514, 0.331, 0.7107], ["O", 0.3198, 0.6813, 0.9639], ["O", 0.1689, 0.8127, 0.6445], ["O", 0.5558, 0.487, 0.6437], ["Y", 0.5153, 0.2534, 0.6621], ["O", 0.7838, 0.1755, 0.773], ["O", 0.2006, 0.111, 0.8866], ["O", 0.7224, 0.4207, 0.6865], ["O", 0.7512, 0.7374, 0.8396], ["O", 0.9693, 0.1212, 0.7432], ["O", 0.0394, 0.958, 0.7779], ["Y", 0.8569, 0.3288, 0.6682], ["Y", 0.1637, 0.1772, 0.9292], ["Y", 0.121, 0.3908, 0.7432], ["O", 0.6253, 0.3016, 0.9587], ["Y", 0.6201, 0.7877, 0.8709], ["O", 0.2645, 0.9616, 0.8028], ["Al", 0.8243, 0.0014, 0.655], ["O", 0.219, 0.6045, 0.7181], ["O", 0.0284, 0.9933, 0.9601], ["Al", 0.1651, 0.6737, 0.9516], ["Y", 0.7946, 0.7051, 0.7638], ["O", 0.5264, 0.0069, 0.965], ["O", 0.9884, 0.006, 0.6433], ["O", 0.6163, 0.7446, 0.7683], ["O", 0.025, 0.4963, 0.6428], ["Al", 0.1553, 0.1677, 0.6538], ["Al", 0.3047, 0.1496, 0.7075], ["Y", 0.5076, 0.6188, 0.8128], ["Y", 0.1973, 0.6519, 0.6696], ["O", 0.143, 0.1267, 0.6915], ["Al", 0.0866, 0.8791, 0.808], ["O", 0.092, 0.7743, 0.9646], ["O", 0.8387, 0.0186, 0.6922], ["Y", 0.3878, 0.2764, 0.8664], ["O", 0.2811, 0.5289, 0.8062], ["O", 0.4667, 0.1244, 0.8601], ["O", 0.4219, 0.3204, 0.6979], ["O", 0.7114, 0.365, 0.6374], ["O", 0.9335, 0.7201, 0.8007], ["O", 0.2674, 0.1041, 0.7433], ["Al", 0.8749, 0.9196, 0.8368], ["O", 0.382, 0.351, 0.8151], ["Al", 0.4747, 0.4815, 0.714], ["Y", 0.0001, 0.8068, 0.6724], ["Y", 0.952, 0.2271, 0.8688], ["O", 0.0921, 0.5463, 0.7657], ["O", 0.547, 0.3024, 0.904]]}, "definitions": "The barrier for holes is the channel's valence edge less the insulator's, and that for electrons is the insulator's conduction edge less the channel's. By our own rule, the glass's valence edge passes over one filled level for every 20 anions, which in oxides usually puts it 0.2 to 0.7 eV under the highest, and with nitrogen can put it further. Its conduction edge passes over up to as many empty levels that are spread over fewer than ten atoms.", "run_times": ["r²SCAN and HSE06 on the channel's crystal (4 atoms): 11 s on 16 vCPUs (Intel Xeon).", "melt, quench and vibrations of the glass with PET-MAD, 6 runs (110 atoms): 780 to 2,327 s each on 4 vCPUs (AMD EPYC, Intel Xeon).", "r²SCAN relaxation of the glass in the DFT code, 6 runs (110 atoms): 88 to 298 s each on 16 vCPUs (AMD EPYC, Intel Xeon).", "levels of the glass in the DFT code, once with HSE06 and twice with dielectric-dependent PBE0, 6 runs (110 atoms): 151 to 569 s each on 16 vCPUs (AMD EPYC).", "melt and quench of the insulator on the channel with PET-MAD, 10 runs (297 atoms): 624 to 1,749 s each on 16 vCPUs (AMD EPYC, Intel Xeon).", "r²SCAN relaxation of the stack in the DFT code, 10 runs (387 atoms): 371 to 1,001 s each on 16 vCPUs (AMD EPYC, Intel Xeon)."]}